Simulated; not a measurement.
{"series": "On fluorinated rutile SnO₂(110), with 9.3 F per nm², one Sn atom takes 1 of an anionic ligand in exchange for the surface's halide", "what_changes": "the ligand", "about": "These values are gathered from the members' own records, and the series may have further members that aren't given here. A pair of members is compared in the methods that have both. The methods disagree on it if two put it in opposite orders, each by more than any stated margin, and it's otherwise too close to tell if one is within that margin. Signs are counted likewise. A percentage is null where the mean size is within the margin. Agreement between methods doesn't show that they're right.", "quantities": [{"quantity": "the energy to take up the last ligand from its acid, in eV", "methods_and_checks": ["A model of a step in thermal atomic layer etching. Materials and reagents are varied systematically, so this pair needn't be a known or workable etch. Each value is the energy of its equation's right side less the left, so a large positive one is a very unfavourable step. What isn't in square brackets is a gas. Each gas is the one written molecule, though some would condense or form dimers, as those of Al and Ga do strongly. Plane-wave PAW DFT, with no zero-point terms. Learned potentials proposed the structures, r²SCAN+rVV10 converged them, and any other method is a single point on those. RPBE has no dispersion term, so can put a state that dispersion binds, as it does a large adsorbed molecule, far too high. This sort missed our check against the temperatures at which chlorosilanes and TiCl₄ begin to etch fluoride powders, which tests only an order. Over 17 cases, the energy of an atom's whole removal from one flat face in r²SCAN+rVV10 put 28 of 38 like pairs (74%) in the measured order, where the mark was 75% and chance gives 50%. Those cases rest on seven slabs, and no other ligand or sort of surface was tested. With two or more ligands on the atom, one search alone can miss a far lower form. "], "members": [{"member": "Br", "note": "[surface] + HBr → [Sn with 1 Br] + HF. Its own record lists a doubt.", "r²SCAN+rVV10": -0.37, "HSE06-D3(BJ)": -0.58, "rev-vdW-DF2": -0.41, "RPBE": -0.19}, {"member": "CF₃COO", "note": "[surface] + CF₃COOH → [Sn with 1 CF₃COO] + HF. Its own record lists a doubt.", "r²SCAN+rVV10": 0.09, "HSE06-D3(BJ)": 0.08, "rev-vdW-DF2": 0.11, "RPBE": 0.54}, {"member": "CH₃", "note": "[surface] + CH₄ → [Sn with 1 CH₃] + HF. By a learned potential, the surface with 1 CH₃ on its Sn atom and 1 F fewer is metastable by about 0.2 eV. Its own record lists a doubt.", "r²SCAN+rVV10": 0.56, "HSE06-D3(BJ)": 0.35, "rev-vdW-DF2": 0.38, "RPBE": 0.61, "ωB97M-V": 0.43}, {"member": "Cl", "note": "[surface] + HCl → [Sn with 1 Cl] + HF. Its own record lists a doubt.", "r²SCAN+rVV10": -0.22, "HSE06-D3(BJ)": -0.38, "rev-vdW-DF2": -0.25, "RPBE": -0.08, "ωB97M-V": -0.3}, {"member": "C₂H₅", "note": "[surface] + C₂H₆ → [Sn with 1 C₂H₅] + HF. By a learned potential, the surface with 1 C₂H₅ on its Sn atom and 1 F fewer is metastable by about 0.3 eV. Its own record lists a doubt.", "r²SCAN+rVV10": 0.46, "HSE06-D3(BJ)": 0.28, "rev-vdW-DF2": 0.26, "RPBE": 0.68}, {"member": "H", "note": "[surface] + H₂ → [Sn with 1 H] + HF. By a learned potential, the surface with 1 H on its Sn atom and 1 F fewer is metastable by about 1.9 eV. Its own record lists a doubt.", "r²SCAN+rVV10": 0.49, "HSE06-D3(BJ)": 0.23, "rev-vdW-DF2": 0.33, "RPBE": 0.26, "ωB97M-V": 0.33}, {"member": "HCOO", "note": "[surface] + HCOOH → [Sn with 1 HCOO] + HF. By a learned potential, the surface with 1 HCOO on its Sn atom and 1 F fewer is metastable by about 1.5 eV. Its own record lists a doubt.", "r²SCAN+rVV10": 0.1, "HSE06-D3(BJ)": 0.16, "rev-vdW-DF2": 0.11, "RPBE": 0.57, "ωB97M-V": 0.08}, {"member": "I", "note": "[surface] + HI → [Sn with 1 I] + HF. Its own record lists a doubt.", "r²SCAN+rVV10": -0.44, "HSE06-D3(BJ)": -0.72, "rev-vdW-DF2": -0.51, "RPBE": -0.22}, {"member": "Me₂amd", "note": "[surface] + H(Me₂amd) → [Sn with 1 Me₂amd] + HF. Me₂amd is N,N'-dimethylacetamidinate. Its own record lists a doubt.", "r²SCAN+rVV10": -0.25, "HSE06-D3(BJ)": -0.28, "rev-vdW-DF2": -0.21, "RPBE": 1.05}, {"member": "NH₂", "note": "[surface] + NH₃ → [Sn with 1 NH₂] + HF. By a learned potential, the surface with 1 NH₂ on its Sn atom and 1 F fewer is metastable by about 0.9 eV. Its own record lists a doubt.", "r²SCAN+rVV10": 0.36, "HSE06-D3(BJ)": 0.24, "rev-vdW-DF2": 0.23, "RPBE": 0.43}, {"member": "NMe₂", "note": "[surface] + HNMe₂ → [Sn with 1 NMe₂] + HF. On the surface one NMe₂ is more a radical than an anion. In the surface with 1 NMe₂ on its Sn atom and 1 F fewer, the gap has all but closed in r²SCAN+rVV10, and the methods can differ much over that. NMe₂ is dimethylamide. HSE06-D3(BJ) is less sure here. Its own record lists a doubt.", "r²SCAN+rVV10": -0.14, "HSE06-D3(BJ)": -0.03, "rev-vdW-DF2": -0.47, "RPBE": 0.08}, {"member": "OCH₃", "note": "[surface] + CH₃OH → [Sn with 1 OCH₃] + HF. By a learned potential, the surface with 1 OCH₃ on its Sn atom and 1 F fewer is metastable by about 0.7 eV. RPBE and rev-vdW-DF2 are less sure here. Its own record lists a doubt.", "r²SCAN+rVV10": 0.22, "HSE06-D3(BJ)": 0.17, "rev-vdW-DF2": 0.15, "RPBE": 0.46}, {"member": "OiPr", "note": "[surface] + iPrOH → [Sn with 1 OiPr] + HF. OiPr is isopropoxide. By a learned potential, the surface with 1 OiPr on its Sn atom and 1 F fewer is metastable by about 0.6 eV. Its own record lists a doubt.", "r²SCAN+rVV10": 0.11, "HSE06-D3(BJ)": 0.06, "rev-vdW-DF2": 0.07, "RPBE": 0.61}, {"member": "SCH₃", "note": "[surface] + CH₃SH → [Sn with 1 SCH₃] + HF. In the surface with 1 SCH₃ on its Sn atom and 1 F fewer, the gap has all but closed in r²SCAN+rVV10, and the methods can differ much over that. Its own record lists a doubt.", "r²SCAN+rVV10": -0.08, "HSE06-D3(BJ)": -0.24, "rev-vdW-DF2": -0.32, "RPBE": 0.13}, {"member": "acac", "note": "[surface] + Hacac → [Sn with 1 acac] + HF. acac is acetylacetonate. Its own record lists a doubt.", "r²SCAN+rVV10": 0.04, "HSE06-D3(BJ)": 0.05, "rev-vdW-DF2": 0.17}, {"member": "acnac", "note": "[surface] + Hacnac → [Sn with 1 acnac] + HF. acnac is 4-iminopent-2-en-2-olate. By a learned potential, the surface with 1 acnac on its Sn atom and 1 F fewer is metastable by about 0.3 eV. Its own record lists a doubt.", "r²SCAN+rVV10": 0.01, "HSE06-D3(BJ)": 0.0, "rev-vdW-DF2": 0.08, "RPBE": 1.19}, {"member": "dmae", "note": "[surface] + Hdmae → [Sn with 1 dmae] + HF. On the surface one dmae is more a radical than an anion. In the surface with 1 dmae on its Sn atom and 1 F fewer, the gap has all but closed in r²SCAN+rVV10, and the methods can differ much over that. dmae is 2-dimethylaminoethoxide. By a learned potential, the surface with 1 dmae on its Sn atom and 1 F fewer is metastable by about 0.8 eV. HSE06-D3(BJ) is less sure here. Its own record lists a doubt.", "r²SCAN+rVV10": -0.7, "HSE06-D3(BJ)": -0.5, "rev-vdW-DF2": -1.04, "RPBE": -0.4}, {"member": "hfac", "note": "[surface] + Hhfac → [Sn with 1 hfac] + HF. hfac is hexafluoroacetylacetonate. Its own record lists a doubt.", "r²SCAN+rVV10": 0.27, "HSE06-D3(BJ)": 0.39, "rev-vdW-DF2": 0.42, "RPBE": 1.44}, {"member": "tfac", "note": "[surface] + Htfac → [Sn with 1 tfac] + HF. tfac is trifluoroacetylacetonate. Its own record lists a doubt.", "r²SCAN+rVV10": 0.19, "HSE06-D3(BJ)": 0.24, "rev-vdW-DF2": 0.36, "RPBE": 1.41}]}, {"quantity": "the energy for the atom to leave with its ligands, in eV", "methods_and_checks": ["A model of a step in thermal atomic layer etching. Materials and reagents are varied systematically, so this pair needn't be a known or workable etch. Each value is the energy of its equation's right side less the left, so a large positive one is a very unfavourable step. What isn't in square brackets is a gas. Each gas is the one written molecule, though some would condense or form dimers, as those of Al and Ga do strongly. Plane-wave PAW DFT, with no zero-point terms. Learned potentials proposed the structures, r²SCAN+rVV10 converged them, and any other method is a single point on those. RPBE has no dispersion term, so can put a state that dispersion binds, as it does a large adsorbed molecule, far too high. This sort missed our check against the temperatures at which chlorosilanes and TiCl₄ begin to etch fluoride powders, which tests only an order. Over 17 cases, the energy of an atom's whole removal from one flat face in r²SCAN+rVV10 put 28 of 38 like pairs (74%) in the measured order, where the mark was 75% and chance gives 50%. Those cases rest on seven slabs, and no other ligand or sort of surface was tested. With two or more ligands on the atom, one search alone can miss a far lower form. "], "members": [{"member": "Br", "note": "[Sn with 1 Br] → [vacancy] + SnF₃Br. Its own record lists a doubt.", "r²SCAN+rVV10": 5.71, "HSE06-D3(BJ)": 5.6, "rev-vdW-DF2": 4.48, "RPBE": 2.27}, {"member": "CF₃COO", "note": "[Sn with 1 CF₃COO] → [vacancy] + SnF₃(CF₃COO). Its own record lists a doubt.", "r²SCAN+rVV10": 5.78, "HSE06-D3(BJ)": 5.64, "rev-vdW-DF2": 4.55, "RPBE": 2.24}, {"member": "CH₃", "note": "[Sn with 1 CH₃] → [vacancy] + SnF₃(CH₃). By a learned potential, the surface with 1 CH₃ on its Sn atom and 1 F fewer is metastable by about 0.2 eV. Its own record lists a doubt.", "r²SCAN+rVV10": 5.71, "HSE06-D3(BJ)": 5.54, "rev-vdW-DF2": 4.52, "RPBE": 2.33, "ωB97M-V": 5.76}, {"member": "Cl", "note": "[Sn with 1 Cl] → [vacancy] + SnF₃Cl. Its own record lists a doubt.", "r²SCAN+rVV10": 5.76, "HSE06-D3(BJ)": 5.62, "rev-vdW-DF2": 4.53, "RPBE": 2.36, "ωB97M-V": 5.84}, {"member": "C₂H₅", "note": "[Sn with 1 C₂H₅] → [vacancy] + SnF₃(C₂H₅). By a learned potential, the surface with 1 C₂H₅ on its Sn atom and 1 F fewer is metastable by about 0.3 eV. Its own record lists a doubt.", "r²SCAN+rVV10": 5.79, "HSE06-D3(BJ)": 5.61, "rev-vdW-DF2": 4.62, "RPBE": 2.27}, {"member": "H", "note": "[Sn with 1 H] → [vacancy] + SnHF₃. By a learned potential, the surface with 1 H on its Sn atom and 1 F fewer is metastable by about 1.9 eV. Its own record lists a doubt.", "r²SCAN+rVV10": 5.6, "HSE06-D3(BJ)": 5.44, "rev-vdW-DF2": 4.43, "RPBE": 2.46, "ωB97M-V": 5.65}, {"member": "HCOO", "note": "[Sn with 1 HCOO] → [vacancy] + SnF₃(HCOO). By a learned potential, the surface with 1 HCOO on its Sn atom and 1 F fewer is metastable by about 1.5 eV. Its own record lists a doubt.", "r²SCAN+rVV10": 5.62, "HSE06-D3(BJ)": 5.4, "rev-vdW-DF2": 4.4, "RPBE": 2.08, "ωB97M-V": 5.73}, {"member": "I", "note": "[Sn with 1 I] → [vacancy] + SnF₃I. Its own record lists a doubt.", "r²SCAN+rVV10": 5.64, "HSE06-D3(BJ)": 5.59, "rev-vdW-DF2": 4.44, "RPBE": 2.16}, {"member": "Me₂amd", "note": "[Sn with 1 Me₂amd] → [vacancy] + SnF₃(Me₂amd). Its own record lists a doubt.", "r²SCAN+rVV10": 5.54, "HSE06-D3(BJ)": 5.31, "rev-vdW-DF2": 4.27, "RPBE": 1.21}, {"member": "NH₂", "note": "[Sn with 1 NH₂] → [vacancy] + SnF₃(NH₂). By a learned potential, the surface with 1 NH₂ on its Sn atom and 1 F fewer is metastable by about 0.9 eV. Its own record lists a doubt.", "r²SCAN+rVV10": 5.93, "HSE06-D3(BJ)": 5.73, "rev-vdW-DF2": 4.73, "RPBE": 2.56}, {"member": "NMe₂", "note": "[Sn with 1 NMe₂] → [vacancy] + SnF₃(NMe₂). On the surface one NMe₂ is more a radical than an anion. In the surface with 1 NMe₂ on its Sn atom and 1 F fewer, the gap has all but closed in r²SCAN+rVV10, and the methods can differ much over that. HSE06-D3(BJ) is less sure here. Its own record lists a doubt.", "r²SCAN+rVV10": 6.42, "HSE06-D3(BJ)": 6.01, "rev-vdW-DF2": 5.41, "RPBE": 2.98}, {"member": "OCH₃", "note": "[Sn with 1 OCH₃] → [vacancy] + SnF₃(OCH₃). By a learned potential, the surface with 1 OCH₃ on its Sn atom and 1 F fewer is metastable by about 0.7 eV. RPBE and rev-vdW-DF2 are less sure here. Its own record lists a doubt.", "r²SCAN+rVV10": 5.96, "HSE06-D3(BJ)": 5.76, "rev-vdW-DF2": 4.71, "RPBE": 2.47}, {"member": "OiPr", "note": "[Sn with 1 OiPr] → [vacancy] + SnF₃(OiPr). By a learned potential, the surface with 1 OiPr on its Sn atom and 1 F fewer is metastable by about 0.6 eV. Its own record lists a doubt.", "r²SCAN+rVV10": 5.95, "HSE06-D3(BJ)": 5.77, "rev-vdW-DF2": 4.71, "RPBE": 2.3}, {"member": "SCH₃", "note": "[Sn with 1 SCH₃] → [vacancy] + SnF₃(SCH₃). In the surface with 1 SCH₃ on its Sn atom and 1 F fewer, the gap has all but closed in r²SCAN+rVV10, and the methods can differ much over that. Its own record lists a doubt.", "r²SCAN+rVV10": 5.69, "HSE06-D3(BJ)": 5.52, "rev-vdW-DF2": 4.61, "RPBE": 2.22}, {"member": "acac", "note": "[Sn with 1 acac] → [vacancy] + SnF₃(acac). Its own record lists a doubt.", "r²SCAN+rVV10": 5.4, "HSE06-D3(BJ)": 5.22, "rev-vdW-DF2": 4.16, "RPBE": 1.35}, {"member": "acnac", "note": "[Sn with 1 acnac] → [vacancy] + SnF₃(acnac). By a learned potential, the surface with 1 acnac on its Sn atom and 1 F fewer is metastable by about 0.3 eV. Its own record lists a doubt.", "r²SCAN+rVV10": 5.24, "HSE06-D3(BJ)": 5.05, "rev-vdW-DF2": 4.05, "RPBE": 1.18}, {"member": "dmae", "note": "[Sn with 1 dmae] → [vacancy] + SnF₃(dmae). On the surface one dmae is more a radical than an anion. In the surface with 1 dmae on its Sn atom and 1 F fewer, the gap has all but closed in r²SCAN+rVV10, and the methods can differ much over that. By a learned potential, the surface with 1 dmae on its Sn atom and 1 F fewer is metastable by about 0.8 eV. HSE06-D3(BJ) is less sure here. Its own record lists a doubt.", "r²SCAN+rVV10": 5.77, "HSE06-D3(BJ)": 5.45, "rev-vdW-DF2": 4.96, "RPBE": 2.71}, {"member": "hfac", "note": "[Sn with 1 hfac] → [vacancy] + SnF₃(hfac). Its own record lists a doubt.", "r²SCAN+rVV10": 5.46, "HSE06-D3(BJ)": 5.18, "rev-vdW-DF2": 4.19, "RPBE": 1.36}, {"member": "tfac", "note": "[Sn with 1 tfac] → [vacancy] + SnF₃(tfac). Its own record lists a doubt.", "r²SCAN+rVV10": 5.43, "HSE06-D3(BJ)": 5.21, "rev-vdW-DF2": 4.15, "RPBE": 1.3}], "agreement": {"margin": 0.03, "all methods but RPBE": {"on_each_member's_sign": {"agree": 19, "disagree": 0}, "on_each_pair's_order": {"agree": 132, "disagree": 18, "too_close_to_tell": 21}}, "all methods": {"on_each_member's_sign": {"agree": 19, "disagree": 0}, "on_each_pair's_order": {"agree": 114, "disagree": 35, "too_close_to_tell": 22}}, "HSE06-D3(BJ) against r²SCAN+rVV10": {"on_each_member's_sign": {"agree": 19, "disagree": 0}, "on_each_pair's_order": {"agree": 142, "disagree": 7, "too_close_to_tell": 22}, "mean_difference": -0.197, "mean_absolute_difference_as_percent_of_the_mean_size": 3.5, "mean_absolute_difference_in_changes_between_members_as_percent_of_their_mean_size": 29.2}, "rev-vdW-DF2 against r²SCAN+rVV10": {"on_each_member's_sign": {"agree": 19, "disagree": 0}, "on_each_pair's_order": {"agree": 145, "disagree": 5, "too_close_to_tell": 21}, "mean_difference": -1.18, "mean_absolute_difference_as_percent_of_the_mean_size": 20.7, "mean_absolute_difference_in_changes_between_members_as_percent_of_their_mean_size": 36.6}, "ωB97M-V against r²SCAN+rVV10": {"on_each_member's_sign": {"agree": 4, "disagree": 0}, "on_each_pair's_order": {"agree": 4, "disagree": 0, "too_close_to_tell": 2}, "mean_difference": 0.0725, "mean_absolute_difference_as_percent_of_the_mean_size": 1.3, "mean_absolute_difference_in_changes_between_members_as_percent_of_their_mean_size": 36.8}, "RPBE against r²SCAN+rVV10": {"on_each_member's_sign": {"agree": 19, "disagree": 0}, "on_each_pair's_order": {"agree": 128, "disagree": 17, "too_close_to_tell": 26}, "mean_difference": -3.61, "mean_absolute_difference_as_percent_of_the_mean_size": 63.3, "mean_absolute_difference_in_changes_between_members_as_percent_of_their_mean_size": 136.6}}}, {"quantity": "the energy of the whole removal from this site, in eV", "methods_and_checks": ["A model of a step in thermal atomic layer etching. Materials and reagents are varied systematically, so this pair needn't be a known or workable etch. Each value is the energy of its equation's right side less the left, so a large positive one is a very unfavourable step. What isn't in square brackets is a gas. Each gas is the one written molecule, though some would condense or form dimers, as those of Al and Ga do strongly. Plane-wave PAW DFT, with no zero-point terms. Learned potentials proposed the structures, r²SCAN+rVV10 converged them, and any other method is a single point on those. RPBE has no dispersion term, so can put a state that dispersion binds, as it does a large adsorbed molecule, far too high. This sort missed our check against the temperatures at which chlorosilanes and TiCl₄ begin to etch fluoride powders, which tests only an order. Over 17 cases, the energy of an atom's whole removal from one flat face in r²SCAN+rVV10 put 28 of 38 like pairs (74%) in the measured order, where the mark was 75% and chance gives 50%. Those cases rest on seven slabs, and no other ligand or sort of surface was tested. With two or more ligands on the atom, one search alone can miss a far lower form. "], "members": [{"member": "Br", "note": "[surface] + HBr → [vacancy] + SnF₃Br + HF. Its own record lists a doubt.", "r²SCAN+rVV10": 5.34, "HSE06-D3(BJ)": 5.03, "rev-vdW-DF2": 4.07, "RPBE": 2.08, "ωB97M-V": 5.35}, {"member": "CF₃COO", "note": "[surface] + CF₃COOH → [vacancy] + SnF₃(CF₃COO) + HF. Its own record lists a doubt.", "r²SCAN+rVV10": 5.87, "HSE06-D3(BJ)": 5.72, "rev-vdW-DF2": 4.66, "RPBE": 2.78, "ωB97M-V": 5.97}, {"member": "CH₃", "note": "[surface] + CH₄ → [vacancy] + SnF₃(CH₃) + HF. Its own record lists a doubt.", "r²SCAN+rVV10": 6.27, "HSE06-D3(BJ)": 5.89, "rev-vdW-DF2": 4.9, "RPBE": 2.94, "ωB97M-V": 6.19}, {"member": "Cl", "note": "[surface] + HCl → [vacancy] + SnF₃Cl + HF. Its own record lists a doubt.", "r²SCAN+rVV10": 5.54, "HSE06-D3(BJ)": 5.24, "rev-vdW-DF2": 4.28, "RPBE": 2.28, "ωB97M-V": 5.54}, {"member": "C₂H₅", "note": "[surface] + C₂H₆ → [vacancy] + SnF₃(C₂H₅) + HF. Its own record lists a doubt.", "r²SCAN+rVV10": 6.26, "HSE06-D3(BJ)": 5.89, "rev-vdW-DF2": 4.88, "RPBE": 2.95, "ωB97M-V": 6.2}, {"member": "H", "note": "[surface] + H₂ → [vacancy] + SnHF₃ + HF. Its own record lists a doubt.", "r²SCAN+rVV10": 6.09, "HSE06-D3(BJ)": 5.67, "rev-vdW-DF2": 4.76, "RPBE": 2.71, "ωB97M-V": 5.98}, {"member": "HCOO", "note": "[surface] + HCOOH → [vacancy] + SnF₃(HCOO) + HF. Its own record lists a doubt.", "r²SCAN+rVV10": 5.72, "HSE06-D3(BJ)": 5.56, "rev-vdW-DF2": 4.51, "RPBE": 2.65, "ωB97M-V": 5.8}, {"member": "I", "note": "[surface] + HI → [vacancy] + SnF₃I + HF. Its own record lists a doubt.", "r²SCAN+rVV10": 5.21, "HSE06-D3(BJ)": 4.88, "rev-vdW-DF2": 3.93, "RPBE": 1.94, "ωB97M-V": 5.22}, {"member": "Me₂amd", "note": "[surface] + H(Me₂amd) → [vacancy] + SnF₃(Me₂amd) + HF. Its own record lists a doubt.", "r²SCAN+rVV10": 5.29, "HSE06-D3(BJ)": 5.03, "rev-vdW-DF2": 4.06, "RPBE": 2.27, "ωB97M-V": 5.34}, {"member": "NH₂", "note": "[surface] + NH₃ → [vacancy] + SnF₃(NH₂) + HF. Its own record lists a doubt.", "r²SCAN+rVV10": 6.28, "HSE06-D3(BJ)": 5.97, "rev-vdW-DF2": 4.96, "RPBE": 2.99, "ωB97M-V": 6.25}, {"member": "NMe₂", "note": "[surface] + HNMe₂ → [vacancy] + SnF₃(NMe₂) + HF. Its own record lists a doubt.", "r²SCAN+rVV10": 6.28, "HSE06-D3(BJ)": 5.98, "rev-vdW-DF2": 4.94, "RPBE": 3.06, "ωB97M-V": 6.27}, {"member": "OCH₃", "note": "[surface] + CH₃OH → [vacancy] + SnF₃(OCH₃) + HF. RPBE and rev-vdW-DF2 are less sure here. Its own record lists a doubt.", "r²SCAN+rVV10": 6.18, "HSE06-D3(BJ)": 5.93, "rev-vdW-DF2": 4.87, "RPBE": 2.93, "ωB97M-V": 6.19}, {"member": "OiPr", "note": "[surface] + iPrOH → [vacancy] + SnF₃(OiPr) + HF. Its own record lists a doubt.", "r²SCAN+rVV10": 6.06, "HSE06-D3(BJ)": 5.83, "rev-vdW-DF2": 4.78, "RPBE": 2.91, "ωB97M-V": 6.1}, {"member": "SCH₃", "note": "[surface] + CH₃SH → [vacancy] + SnF₃(SCH₃) + HF. Its own record lists a doubt.", "r²SCAN+rVV10": 5.61, "HSE06-D3(BJ)": 5.28, "rev-vdW-DF2": 4.29, "RPBE": 2.35, "ωB97M-V": 5.62}, {"member": "acac", "note": "[surface] + Hacac → [vacancy] + SnF₃(acac) + HF. Its own record lists a doubt.", "r²SCAN+rVV10": 5.44, "HSE06-D3(BJ)": 5.27, "rev-vdW-DF2": 4.32, "RPBE": 2.53, "ωB97M-V": 5.47}, {"member": "acnac", "note": "[surface] + Hacnac → [vacancy] + SnF₃(acnac) + HF. Its own record lists a doubt.", "r²SCAN+rVV10": 5.25, "HSE06-D3(BJ)": 5.05, "rev-vdW-DF2": 4.13, "RPBE": 2.37, "ωB97M-V": 5.28}, {"member": "dmae", "note": "[surface] + Hdmae → [vacancy] + SnF₃(dmae) + HF. Its own record lists a doubt.", "r²SCAN+rVV10": 5.06, "HSE06-D3(BJ)": 4.94, "rev-vdW-DF2": 3.91, "RPBE": 2.31, "ωB97M-V": 5.14}, {"member": "hfac", "note": "[surface] + Hhfac → [vacancy] + SnF₃(hfac) + HF. Its own record lists a doubt.", "r²SCAN+rVV10": 5.73, "HSE06-D3(BJ)": 5.57, "rev-vdW-DF2": 4.6, "RPBE": 2.8, "ωB97M-V": 5.79}, {"member": "tfac", "note": "[surface] + Htfac → [vacancy] + SnF₃(tfac) + HF. Its own record lists a doubt.", "r²SCAN+rVV10": 5.62, "HSE06-D3(BJ)": 5.45, "rev-vdW-DF2": 4.5, "RPBE": 2.71, "ωB97M-V": 5.64}], "agreement": {"margin": 0.03, "all methods but RPBE": {"on_each_member's_sign": {"agree": 19, "disagree": 0}, "on_each_pair's_order": {"agree": 151, "disagree": 7, "too_close_to_tell": 13}}, "all methods": {"on_each_member's_sign": {"agree": 19, "disagree": 0}, "on_each_pair's_order": {"agree": 140, "disagree": 14, "too_close_to_tell": 17}}, "HSE06-D3(BJ) against r²SCAN+rVV10": {"on_each_member's_sign": {"agree": 19, "disagree": 0}, "on_each_pair's_order": {"agree": 153, "disagree": 4, "too_close_to_tell": 14}, "mean_difference": -0.259, "mean_absolute_difference_as_percent_of_the_mean_size": 4.5, "mean_absolute_difference_in_changes_between_members_as_percent_of_their_mean_size": 21.5}, "rev-vdW-DF2 against r²SCAN+rVV10": {"on_each_member's_sign": {"agree": 19, "disagree": 0}, "on_each_pair's_order": {"agree": 152, "disagree": 3, "too_close_to_tell": 16}, "mean_difference": -1.25, "mean_absolute_difference_as_percent_of_the_mean_size": 21.8, "mean_absolute_difference_in_changes_between_members_as_percent_of_their_mean_size": 21.2}, "ωB97M-V against r²SCAN+rVV10": {"on_each_member's_sign": {"agree": 19, "disagree": 0}, "on_each_pair's_order": {"agree": 158, "disagree": 0, "too_close_to_tell": 13}, "mean_difference": 0.0126, "mean_absolute_difference_as_percent_of_the_mean_size": 0.8, "mean_absolute_difference_in_changes_between_members_as_percent_of_their_mean_size": 12.7}, "RPBE against r²SCAN+rVV10": {"on_each_member's_sign": {"agree": 19, "disagree": 0}, "on_each_pair's_order": {"agree": 141, "disagree": 12, "too_close_to_tell": 18}, "mean_difference": -3.13, "mean_absolute_difference_as_percent_of_the_mean_size": 54.6, "mean_absolute_difference_in_changes_between_members_as_percent_of_their_mean_size": 43.4}}}]}